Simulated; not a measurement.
{"step": "TiCl4* → TiCl3* + Cl*", "covered_by": "H*, 24 in the cell, or 17.6 a nm²", "face": "C54-TiSi₂(111)", "about": "Part of a network of reactions for the thermal atomic layer deposition of TiSi2 on itself. The slab was cut from the crystal at rev-vdW-DF2's lattice (a = 4.805, b = 8.267, c = 8.541 Å), and is 6.9 Å thick, with its lowest 42% of atoms held and Si outermost. In rev-vdW-DF2 it had the lowest surface energy of 26 endings of 9 low-index faces that aren't polar, each in its smallest cell, at chemical potentials midway between those of the film's equilibria with its two neighbouring solids. In rev-vdW-DF2's tests of this slab with Cl, CO and an adatom, a finer k-mesh than the energies' moved an energy of adsorption by up to 0.01 eV (1.1%), a wider cell (where the site was the same) by 0.006 eV (0.5%), and more held layers by 0.04 eV (3.5%), where the percentages are of those energies' mean size. The film is taken to be this form of the crystal, though it may grow in another, or be amorphous.", "method": "Plane-wave PAW DFT in our DFT code. rev-vdW-DF2 made the structures and vibrations, from starts that learned potentials proposed, and r²SCAN+rVV10, optB88-vdW and RPBE are single points on those structures. optB88-vdW is close kin to rev-vdW-DF2, so their agreement shows little. RPBE has no dispersion, so it binds large fragments too weakly, to the slab and to each other. A star marks what is adsorbed. Energies are electronic, with no zero-point energy unless they say so. PET-MAD ran with D3 dispersion. The slab is Ti24Si48, with its lowest 30 atoms held, in a cell of 1.36 nm² by 25 Å, with a dipole correction. Its k-mesh is 2×2 shifted for structures and 3×3 for energies, which are extrapolated from a Gaussian smearing of 0.2 eV. Each energy had a search for lower electronic states. rev-vdW-DF2's also tested for a magnet, and the other methods have spin only where it found one. In a bond or a structure the slab's atoms are marked (s) and the layer's (l), and z is from the slab's highest atom under the layer alone. Atoms count as bonded within 1.22 times the sum of their covalent radii plus 0.1 Å, and hollows of different stacking aren't told apart. Wavenumbers are with the slab held still, so by the reduced mass the stretch of a bond to one of its atoms is too low, by up to about half where that atom is much the lighter. The layer is held still too, so the stretch of a heavy atom's bond to one of its light atoms can be several times too low. The layer's copies are spectators, and whatever the equation names is added to them. Every structure has that same count, which stay whole on the slab but are arranged anew, and its energy is taken against the layer alone, as its own search arranged it, which needn't be the lowest way. What is added can squeeze the spectators into the rest of a small cell, which can cost more than on a wide face at this coverage. Only a metal atom that is added, bare or in a complex, may bond to spectators, and not if one of its ligands is their like. Any other bond to one counts as another species, and so as another step. Whether such a layer would form, or last at a process's temperature, isn't tested here. Each reactant and product is at its lowest found, in a cell of its own with the whole layer. But TiCl4* was sought by landing the free molecule, so a lower form may lie behind a barrier. A path may pass through such a form, and the values still count from the given one.", "the_layer_alone_in_rev-vdW-DF2": {"copies_by_their_bonds": {"H to 1 Si and 1 Ti": 13, "H to 1 Si": 8, "H to 2 Ti": 2, "H to 1 Si and 2 Ti": 1}, "it_rebuilds_the_face": "It moves atoms of the slab by up to about 1.5 Å."}, "search": "The learned potential PET-MAD began 18 scans and 40 guesses with the bonds half made, tried tops in 64 further arrangements of the spectators, and refined the lowest. DFT tried 2 of its lowest paths, and a lower one may exist. Moves between sites, of the spectators too, are taken to be faster than the step.", "known_errors": ["Against 15 barriers of small molecules on Ru, Rh, Ir and NiAl, derived from measurements (three are those of functionals that match molecular beams, one of them RPBE), the mean absolute error was 0.41 eV (46% of the mean size) in rev-vdW-DF2, 0.50 (55%) in r²SCAN+rVV10, 0.35 (39%) in optB88-vdW and 0.16 (18%) in RPBE. On average rev-vdW-DF2 put the 7 from the gas 0.56 eV (77%) too low, the 5 splittings on the surface 0.29 eV (31%) too low and the 3 recombinations 0.28 eV (22%) too high. In rev-vdW-DF2, 29 differences between them of over 0.2 eV (0.87 on average) were 58% off, and 86% had the right sign. So rev-vdW-DF2 missed our pass mark (0.2 eV and 25%, with differences under 50% off and 85% right in sign). RPBE met it. Trends between faces are barely tested. No measured case had a halogen, a precursor or a large ligand, or was on Mo or a silicide.", "In all 26 whole reactions that were checked against tabulated enthalpies (of metal halides, carbonyls and RuO₄), all four methods put the way from the gaseous precursor to the film too far uphill, by a mean 1.6 to 1.9 eV a molecule (47% to 57% of the mean size). Their spread doesn't show this error, and how it's shared among the steps is unknown.", "That check is of clean faces. Among spectators only two values were checked, water's binding among O on Ru and CO's barrier to burning among O on Rh (with 0.44 of a layer, against the measured 0.5), and the mean absolute error was 0.18 eV (20% of the mean size) in rev-vdW-DF2, 0.33 (37%) in r²SCAN+rVV10, 0.18 (21%) in optB88-vdW and 0.27 (30%) in RPBE. These are too few for a pass.", "A lower arrangement may exist. A fragment that is no step's reactant has seldom had such a start.", "Of 161 random states and tops on covered faces, a search twice as long from another seed found one lower by over 0.1 eV for 29 (18%), by 1.12 eV at most, and only a higher one for 25. It found one for 1 of the 2 that had none.", "In 14 random cases with no spin in the narrower cells, VASP's r²SCAN+rVV10 gave the saddles' heights over their two ends within 0.008 eV of this program's on average (1.0% of their mean size), and 0.04 eV at worst."], "outcome": "The top is a saddle that was converged on DFT's forces, with a negative curvature along its mode. DFT relaxations from its two sides gave the structures before and after it. Those could stop at 0.05 eV/Å, so either may be a shelf and no true minimum.", "top_above_the_reactants_eV": {"covered": {"rev-vdW-DF2": 0.79, "r²SCAN+rVV10": 0.75, "optB88-vdW": 0.82, "RPBE": 1.0, "range": "0.25 eV, 30% of their mean size (0.07 eV without RPBE)"}, "clean": {"rev-vdW-DF2": 0.25, "r²SCAN+rVV10": 0.24, "optB88-vdW": 0.21, "RPBE": -0.05}}, "top_above_the_free_molecule_eV": {"covered": {"rev-vdW-DF2": 0.36, "r²SCAN+rVV10": 0.29, "optB88-vdW": 0.26, "RPBE": 1.37, "range": "1.11 eV, 195% of their mean size (0.10 eV without RPBE)", "signs": "agree"}, "clean": {"rev-vdW-DF2": -0.52, "r²SCAN+rVV10": -0.52, "optB88-vdW": -0.58, "RPBE": 0.63}}, "rise_of_the_top_from_the_clean_face_eV": {"rev-vdW-DF2": 0.88, "r²SCAN+rVV10": 0.82, "optB88-vdW": 0.84, "RPBE": 0.74, "range": "0.14 eV, 17% of their mean size (0.06 eV without RPBE)", "signs": "agree"}, "rates": {"about": "By transition-state theory, at kT/h over the highest in free energy of the top and the two sides, with no tunnelling, diffusion or count of equivalent paths. Where two fragments meet, a constant is per site, and is to be multiplied by both coverages. The adsorbate's atoms vibrate harmonically on a rigid slab, with imaginary modes and those under 50 cm⁻¹ raised to that, which understates the entropy of what is loosely bound. They leave out the layer's own vibrations and the entropy of its arrangements. The products apart have no energy here, so no rise to them is counted.", "°C": [200, 300, 400], "forward": {"rev-vdW-DF2_zero_point_change_to_the_top_eV": -0.01, "rev-vdW-DF2_prefactor_over_the_top_at_300_°C_per_s": "2.0e+12", "log10_rate_constant_per_s": {"rev-vdW-DF2": [4.1, 5.5, 6.5], "r²SCAN+rVV10": [4.5, 5.9, 6.8], "optB88-vdW": [3.7, 5.2, 6.3], "RPBE": [1.8, 3.6, 4.9], "range": [2.7, 2.3, 1.9], "range_without_RPBE": [0.8, 0.7, 0.5]}}, "from_the_gas": {"about": "Of an ideal gas that is trapped at every collision, and then either leaves or takes this step, on 15 sites a nm². It assumes a free way to where the path begins, which may be a ready hole in the layer, so the real chance may be orders of magnitude lower.", "collisions_per_site_and_s_at_10_Pa": [5900.0, 5300.0, 4900.0], "log10_chance_per_collision_if_the_way_in_is_free": {"rev-vdW-DF2": [-8.0, -7.1, -6.5], "r²SCAN+rVV10": [-7.3, -6.5, -6.0], "optB88-vdW": [-6.9, -6.2, -5.7], "RPBE": [-18.7, -16.0, -14.0], "range": [11.8, 9.8, 8.3], "range_without_RPBE": [1.1, 0.9, 0.8]}}}, "in_rev-vdW-DF2": {"apart": {"TiCl4*": "no bond to the slab"}, "along_the_path": {"before": {"eV_against_the_top_on_the_structures_mesh": -0.12, "parting_Ti1–Cl5_Å": 2.55, "bonded": "Ti to 1 Si; Cl to 1 Si and 1 Ti; Ti to a spectator's H"}, "top": {"eV_against_the_top_on_the_structures_mesh": 0.0, "parting_Ti1–Cl5_Å": 3.16, "bonded": "Ti to 1 Si; Cl to 1 Si and 1 Ti; Ti to a spectator's H"}, "after": {"eV_against_the_top_on_the_structures_mesh": -0.42, "parting_Ti1–Cl5_Å": 4.51, "bonded": "Cl to 1 Si and 1 Ti; Ti to a spectator's H (×2)"}}, "at_the_top": {"bonds_to_the_slab_Å": {"Ti1–Si(s)": [3.16], "Cl5–Si(s)": [2.26], "Cl5–Ti(s)": [2.67]}, "own_bonds_Å": {"Ti1–Cl2": 2.2, "Ti1–Cl3": 2.2, "Ti1–Cl4": 2.21}, "bader_charge_e": -0.52, "bader_charges_e": {"Ti1": 1.78, "Cl2": -0.53, "Cl3": -0.54, "Cl4": -0.54, "Cl5": -0.7}, "work_function_eV": {"the_layer_alone": 4.68, "with_it": 4.98}, "moment_of_the_cell_μB": 0.51, "wavenumbers_cm-1": "30i 11 21 45 60 65 85 105 114 160 189 234 366 441 471", "to_the_nearest_spectators_Å": ["Ti1–H(l) 1.83", "Cl5–H(l) 2.65", "Cl5–H(l) 2.73"], "structure_Å": "Ti1 0.00 0.00 2.93; Cl2 2.18 0.07 3.20; Cl3 -0.85 -1.91 3.61; Cl4 -0.91 1.89 3.60; Cl5 -2.50 0.03 1.00; Si(s) -0.60 0.46 -0.14; Ti(s) -3.03 -1.18 -1.32; H(l) 0.29 0.01 1.12; H(l) -3.89 -2.09 0.22; H(l) -0.77 2.00 0.26"}}, "notes": ["TiCl4* is bound differently on the clean face (Ti to 2 Si and 1 Ti; Cl to 1 Ti (×2)), so the two faces' values are of unlike states.", "The two faces' tops are bound in unlike ways, so their difference includes a change of path.", "Where a top lies below the reactants or the products, the barrier is only the rise to the higher of those.", "In RPBE the reactant lies above the free molecule at this structure, so barriers and rates from that state mean little there."], "doubts": ["Some of these results are doubtful; see the notes after them."], "notes_on_the_results": {"doubts": ["TiCl4*, with the layer, moves an atom of the slab by about 1.48 Å, so it doesn't simply lie on the face as that was cut.", "The top, with the layer, moves an atom of the slab by about 1.48 Å, so it doesn't simply lie on the face as that was cut."]}, "run_times": ["a search for a fragment's layers with the learned potential PET-MAD (104 atoms): 2,263 s on 16 vCPUs (AMD EPYC).", "anneals by molecular dynamics, and relaxations with a learned potential, and not DFT (96 atoms): 98 s on one shared H100.", "relaxations with a learned potential, and not DFT (96 atoms): 1 s on one shared H100.", "rev-vdW-DF2 relaxation of a slab in our DFT code, 5 runs (96 atoms): 48 to 67 s each on 16 vCPUs (AMD EPYC).", "rev-vdW-DF2 single point on a slab in our DFT code, with a search for lower electronic states, 3 runs (96 atoms): 20 to 209 s each on 16 vCPUs (AMD EPYC).", "a search for a fragment's poses with the learned potential PET-MAD (77 atoms): 620 s on 16 vCPUs (AMD EPYC).", "a search for a step's saddles with the learned potential PET-MAD, 2 runs (77 to 101 atoms): 496 to 2,493 s each on 16 vCPUs (AMD EPYC).", "a search for a fragment's poses among spectators with the learned potential PET-MAD (101 atoms): 1,857 s on 16 vCPUs (AMD EPYC).", "rev-vdW-DF2 search for a saddle and its ends in our DFT code, with the learned potential PET-MAD choosing the steps (101 atoms): 1,769 s on 16 vCPUs (AMD EPYC).", "r²SCAN+rVV10 single point on a slab in our DFT code, with a search for lower electronic states (96 atoms): 171 s on 16 vCPUs (Intel Xeon).", "optB88-vdW single point on a slab in our DFT code, with a search for lower electronic states (96 atoms): 31 s on 16 vCPUs (Intel Xeon).", "RPBE single point on a slab in our DFT code, with a search for lower electronic states (96 atoms): 43 s on 16 vCPUs (Intel Xeon).", "rev-vdW-DF2 single point on a slab in our DFT code, with a search for lower electronic states (101 atoms): 242 s on 32 vCPUs (Intel Xeon).", "r²SCAN+rVV10 single point on a slab in our DFT code, with a search for lower electronic states (101 atoms): 274 s on 32 vCPUs (AMD EPYC).", "optB88-vdW single point on a slab in our DFT code, with a search for lower electronic states (101 atoms): 110 s on 32 vCPUs (AMD EPYC).", "RPBE single point on a slab in our DFT code, with a search for lower electronic states (101 atoms): 114 s on 32 vCPUs (AMD EPYC).", "rev-vdW-DF2 force constants of an adsorbate by finite differences in our DFT code (101 atoms): 1,042 s on 16 vCPUs (Intel Xeon)."]}